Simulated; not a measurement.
{"formula": "Ag2HgGeF8", "space_group": "P2/m", "property": "relaxed structure and formation energy", "method": {"name": "r²SCAN", "program": "dft", "known_error": "On oxides and halides in our tests, it missed measured formation enthalpies by 0.07 eV per atom and volumes by 1% on average. Its competing phases and elements may have used any of our builds. Put on one zero, their energies agreed within 0.13 meV per atom in nine of ten, but about one magnetic run in fifty ended in another state."}, "notes": ["The values with spin–orbit coupling rest on a further run, with no atom moved. All the others leave it out.", "The hull is built from a list of measured and predicted phases of these elements, in the same method. Most of those were relaxed by a learned potential and then loosely by DFT, which in a few left the potential's cell as it was.", "In our tests the cohesive energies of 22 transition metals missed by 0.4 eV per atom on average, and a compound carries its elements' errors in proportion.", "A label such as F1 counts that element's sites, in the structure's order.", "Our list of phases has no other structure of this formula, so none was compared.", "r²SCAN puts Cu's and Ag's filled d levels too high, so such a compound's gap is typically 1 to 2 eV too narrow, and can close."], "values": {"formation_energy_eV_per_atom": -1.919, "energy_above_hull_meV_per_atom": 25, "cohesive_energy_eV_per_atom": 3.34, "band_gap_eV": 1.35, "gap_is_direct": true, "least_direct_gap_eV": 1.35, "density_g_per_cm3": 5.79, "volume_Å3_per_atom": 15.33, "magnetic_order": "none", "formation_energy_with_spin_orbit_eV_per_atom": -1.913, "band_gap_with_spin_orbit_eV": 1.31, "least_direct_gap_with_spin_orbit_eV": 1.31, "dimensions_of_bonding": 3, "is_polar": false, "nearest_neighbours_Å": {"Ge–F": 1.8, "Hg–F": 2.03, "Ag–F": 2.43}, "neighbours": {"Ag": "6 F (2 at 2.43, 2 at 2.44 and 2 at 2.45 Å) [AgF₆ octahedron, angles 75 to 99°]", "Hg": "6 F (2 at 2.03 and 4 at 2.63 Å, the nearest two 180° apart)", "Ge": "6 F (2 at 1.80 and 4 at 1.81 Å) [GeF₆ octahedron]", "F1": "1 Hg at 2.03 Å and 2 Ag at 2.43 Å", "F2": "1 Ge at 1.80 Å and 2 Ag at 2.44 Å", "F3": "1 Ge at 1.81 Å, 1 Ag at 2.45 Å and 1 Hg at 2.63 Å"}, "shortest_distances_of_other_pairs_Å": {"Ag–Ag": 3.38, "Hg–Ge": 3.61, "Ag–Ge": 3.88, "Ag–Hg": 3.99}, "lowest_mixture_of_other_formulas": [{"formula": "Ag2GeF6", "space_group": "P2_1/c", "share_of_atoms": 0.75, "formation_energy_eV_per_atom": -2.054, "structure_is_from": "Alexandria"}, {"formula": "HgF2", "space_group": "Fm-3m", "share_of_atoms": 0.25, "formation_energy_eV_per_atom": -1.614, "structure_is_from": "the Materials Project"}], "energy_above_that_mixture_meV_per_atom": 25}, "structure": {"cell": {"a": 4.99, "b": 7.224, "c": 5.108, "beta": 92.44}, "sites": [["Ag", "2i", 0, 0.2663, 0], ["Hg", "1g", 0.5, 0, 0.5], ["Ge", "1h", 0.5, 0.5, 0.5], ["F", "2m", 0.1872, 0, 0.234], ["F", "2n", 0.1982, 0.5, 0.2952], ["F", "4o", 0.3641, 0.3197, 0.7026]], "relaxed_in": "r²SCAN", "before_relaxation": {"source": "a calculated one from the Alexandria database", "space_group": "P2/m", "cell": {"a": 5.138, "b": 7.324, "c": 5.267, "beta": 92.78}, "sites": [["Ag", "2i", 0, 0.2631, 0], ["Hg", "1g", 0.5, 0, 0.5], ["Ge", "1h", 0.5, 0.5, 0.5], ["F", "2m", 0.2015, 0, 0.2201], ["F", "2n", 0.2222, 0.5, 0.2681], ["F", "4o", 0.3443, 0.3187, 0.6828]]}}, "notes_on_the_results": {"notes": ["DFT reaches this structure both by itself and after a learned potential has taken the relaxation's first steps. No distortion of lower symmetry was looked for, except any that an order of spins or orbitals brings, so the crystal may be unstable against one.", "Through its 6 F, Ag shares edges with 2 Ag, and corners with 4 Hg and 4 Ge. Through its 6 F, Hg shares edges with 2 Ge, and corners with 8 Ag. Through its 6 F, Ge shares edges with 2 Hg, and corners with 8 Ag.", "The formation energy is relative to fcc Ag, solid Hg, diamond Ge and F₂ molecules.", "No moments survive from a start with parallel spins.", "The band gap is direct, at Γ."]}, "run_times": {"relaxation_and_ground_state": ["The learned potential PET-MAD, first guess at the structure, which DFT may not use (12 atoms): 11 s on 4 vCPUs (Intel Xeon).", "r²SCAN single point, 4 runs (12 atoms): from 8 s (36 k-points) to 30 s (216 k-points) on 4 vCPUs (Intel Xeon), summing to 85 s.", "r²SCAN relaxation, 2 runs (12 atoms): 19 s (36 k-points, 6 steps) and 28 s (60 k-points, 8 steps) on 4 vCPUs (Intel Xeon).", "r²SCAN single point with band energies (12 atoms, 60 k-points, bands at 115 k-points): 9 s on 16 vCPUs (Intel Xeon).", "r²SCAN single point with band energies (12 atoms, 60 k-points, bands at 5 k-points): 11 s on 4 vCPUs (Intel Xeon).", "r²SCAN+SOC single point with band energies (12 atoms, 36 k-points, bands at 14 k-points): 10 s on 16 vCPUs (Intel Xeon).", "Together these used 15 vCPU-minutes."]}}